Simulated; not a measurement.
{"formula": "Na2Ga2GeSe6", "space_group": "Fdd2", "property": "relaxed structure and formation energy", "method": {"name": "r²SCAN+rVV10", "program": "dft"}, "notes": ["A learned potential took the relaxation's first steps, and DFT finished it. No distortion of lower symmetry was looked for, except any that an order of spins or orbitals brings, so the crystal may be unstable against one.", "The hull is built from a list of measured and predicted phases of these elements, in the same method. Most of those were relaxed by a learned potential and then loosely by DFT, which in a few left the potential's cell as it was.", "A label such as Se1 counts that element's sites, in the structure's order.", "The formation energy is relative to bcc Na, α-Ga, diamond Ge and trigonal Se.", "Our list of phases has no other structure of this formula, so none was compared.", "The gap in r²SCAN+rVV10 is typically 20 to 30% too narrow, by our tests."], "values": {"formation_energy_eV_per_atom": -0.832, "energy_above_hull_meV_per_atom": 0, "cohesive_energy_eV_per_atom": 3.43, "band_gap_eV": 2.33, "gap_is_direct": true, "least_direct_gap_eV": 2.33, "density_g_per_cm3": 4.14, "volume_Å3_per_atom": 26.68, "magnetic_order": "none", "dimensions_of_bonding": 3, "is_polar": true, "nearest_neighbours_Å": {"Ge–Se": 2.35, "Ga–Se": 2.38, "Na–Se": 2.91}, "neighbours": {"Na": "6 Se (4 at 2.91 to 2.98 and 2 at 3.48 to 3.72 Å) [1 more Se at 4.01 Å]", "Ga": "4 Se at 2.38 to 2.44 Å [GaSe₄ tetrahedron, angles 100 to 116°]", "Ge": "4 Se (2 at 2.35 and 2 at 2.36 Å) [GeSe₄ tetrahedron]", "Se1": "1 Ge at 2.35 Å, 1 Ga at 2.44 Å (Ge–Se–Ga 100°) and 2 Na at 2.98 and 3.48 Å", "Se2": "2 Ga at 2.38 and 2.41 Å (106° apart) and 2 Na at 2.93 and 3.72 Å", "Se3": "1 Ge at 2.36 Å, 1 Ga at 2.43 Å (Ge–Se–Ga 105°) and 2 Na at 2.91 and 2.93 Å"}, "shortest_distances_of_other_pairs_Å": {"Ga–Ge": 3.66, "Ga–Ga": 3.82}, "lowest_mixture_of_other_formulas": [{"formula": "NaGa3Se5", "space_group": "R32", "share_of_atoms": 0.409, "formation_energy_eV_per_atom": -0.862, "structure_is_by_analogy": true}, {"formula": "Na2Ge2Se5", "space_group": "Pna2_1", "share_of_atoms": 0.409, "formation_energy_eV_per_atom": -0.707, "structure_is_from": "the Materials Project"}, {"formula": "NaGaSe2", "space_group": "Cc", "share_of_atoms": 0.182, "formation_energy_eV_per_atom": -1.006, "structure_is_by_analogy": true}], "energy_above_that_mixture_meV_per_atom": -7}, "measured": ["Measured: density 4.133 g/cm³ (orthorhombic, single crystal, calculated from X-ray cell)."], "structure": {"cell": {"a": 13.199, "b": 23.62, "c": 7.531}, "sites": [["Na", "16b", 0.084, 0.2042, 0], ["Ga", "16b", 0.1112, 0.1164, 0.538], ["Ge", "8a", 0, 0, 0.2481], ["Se", "16b", 0.0459, 0.4223, 0.5705], ["Se", "16b", 0.0621, 0.3594, 0.0773], ["Se", "16b", 0.1078, 0.2716, 0.6759]], "relaxed_in": "r²SCAN+rVV10", "before_relaxation": {"source": "a calculated one from the Materials Cloud three-dimensional crystals database, as copied in the data set Massive Atomic Diversity", "space_group": "Fdd2", "cell": {"a": 13.165, "b": 23.549, "c": 7.585}, "sites": [["Na", "16b", 0.086, 0.2043, 0], ["Ga", "16b", 0.1107, 0.1165, 0.5343], ["Ge", "8a", 0, 0, 0.2467], ["Se", "16b", 0.0431, 0.4213, 0.5693], ["Se", "16b", 0.0632, 0.3585, 0.0732], ["Se", "16b", 0.1071, 0.271, 0.6746]]}}, "notes_on_the_results": {"notes": ["Through its 6 Se, Na shares edges with 2 Ga, and corners with 6 Na (Na–Se–Na 111 to 142°), 4 Ga and 4 Ge. Through its 4 Se, Ga shares edges with 2 Na, and corners with 4 Na, 2 Ga (Ga–Se–Ga 106°) and 2 Ge. Through its 4 Se, Ge shares corners with 8 Na and 4 Ga.", "The relaxed crystal is itself among the listed phases, one from OQMD.", "No moments survive from a start with parallel spins.", "The band gap is direct, at Γ."], "on_the_method": {"known_error": "On compounds with a large volume per atom in our tests, it missed measured formation enthalpies by 0.06 eV per atom and volumes by 1.7% on average. Its competing phases and elements may have used any of our builds. Put on one zero, their energies agreed within 0.13 meV per atom in nine of ten, but about one magnetic run in fifty ended in another state."}}, "run_times": {"relaxation_and_ground_state": ["The learned potential PET-MAD, first guess at the structure, which DFT may not use (22 atoms): 13 s on 4 vCPUs (AMD EPYC).", "r²SCAN+rVV10 single point (22 atoms, 15 k-points, spin-polarised): 45 s on 4 vCPUs (AMD EPYC).", "r²SCAN+rVV10 single point (22 atoms, 75 k-points): 22 s on 16 vCPUs (AMD EPYC).", "r²SCAN+rVV10 relaxation (22 atoms, 15 k-points, 6 steps): 17 s on 16 vCPUs (AMD EPYC).", "r²SCAN+rVV10 single point with band energies (22 atoms, 15 k-points, bands at 27 k-points): 19 s on 16 vCPUs (AMD EPYC).", "r²SCAN+rVV10 single point with band energies (22 atoms, 15 k-points, bands at 4 k-points): 25 s on 4 vCPUs (AMD EPYC).", "Together these used 21 vCPU-minutes."]}}